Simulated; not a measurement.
{"formula": "YS", "space_group": "Fm-3m", "property": "relaxed structure and ground state", "method": {"name": "vdW-DF3-opt2", "program": "VASP 6.6.1", "in_general": "The crystal is relaxed with density functional theory in VASP, a plane-wave PAW code, using vdW-DF3-opt2, a nonlocal van der Waals functional, with spin. DFT starts from a learned potential's guess (PET-MAD or PET-OMat) where that lies near the starting structure, and from the starting structure too where the guess goes far. A few collinear magnetic orders are tried wherever a moment survives, and the relaxation keeps the starting symmetry unless such an order lowers it. All this is at 0 K, for perfectly ordered crystals, without zero-point energy, spin–orbit coupling or a Hubbard U. VASP gives the energies, forces and stresses, and our own optimiser moves the atoms and the cell, with the stress corrected for the finite cutoff."}, "values": {"volume_Å3_per_atom": 20.72, "density_g_per_cm3": 4.85, "formation_energy_eV_per_atom": -2.176, "band_gap_eV": 0.0, "magnetic_order": "none"}, "structure": {"cell": {"a": 5.493}, "sites": [["Y", "4a", 0, 0, 0], ["S", "4b", 0.5, 0.5, 0.5]], "relaxed_in": "vdW-DF3-opt2", "starting_structure": "a measured one from the Crystallography Open Database", "before_relaxation": {"space_group": "Fm-3m", "cell": {"a": 5.487}, "sites": [["Y", "4a", 0, 0, 0], ["S", "4b", 0.5, 0.5, 0.5]]}}, "measured": ["Measured at an unlisted temperature: a = 5.487 Å (High Temperature Science 2, 398, 1970; COD 1539528). The relaxed volume is 0.3% larger."], "notes_on_the_results": {"notes": ["Relaxed YS: space group Fm-3m, 2 atoms in the primitive cell, 20.72 Å³ per atom, 4.85 g/cm³", "Neighbours: Y has 6 S at 2.75 Å [YS₆ octahedron]. S has 6 Y at 2.75 Å. The shortest Y–Y distance is 3.88 Å.", "Formation energy: −2.176 eV per atom, from hcp Y (space group P6_3/mmc) and orthorhombic S₈ (space group Fddd).", "Magnetism: no moments. No lower state came from starting with parallel spins. The first, coarse run had moments, which died in the relaxation.", "Band gap (vdW-DF3-opt2): none, so it is a metal. The density of states at the Fermi level, averaged over about 0.1 eV, is 0.45 per eV per atom."]}, "run_times": {"this_calculation": ["VASP, vdW-DF3-opt2 single point, 3 runs (2 atoms, light settings): from 13 s (1,024 k-points) to 70 s (5×5×5 k-mesh, spin-polarised) on 16 vCPUs (AMD EPYC), summing to 1.7 min.", "The learned potential PET-OMat, finite-difference Hessian to precondition DFT's relaxation, 3 runs (2 atoms): 7 to 8 s each on 4 vCPUs (AMD EPYC), summing to 22 s.", "VASP, vdW-DF3-opt2 relaxation, 3 runs (2 atoms, 3 steps): from 67 s to 84 s (both of those: 10×10×10 k-mesh, spin-polarised) on 16 vCPUs (AMD EPYC), summing to 3.9 min.", "VASP, vdW-DF3-opt2 single point with band energies (2 atoms, 1,024 k-points, bands at 108 k-points): 26 s on 16 vCPUs (AMD EPYC).", "Together these used 97 vCPU-minutes."]}}